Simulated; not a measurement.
{"formula": "ScGe", "space_group": "I4_1/amd", "property": "electron–phonon coupling and superconductivity", "method": {"name": "Harmonic phonons and their coupling to the electrons by linear response in r²SCAN, without spin–orbit coupling, and then the isotropic Eliashberg equations, with an assumed μ* of 0.13, the conventional value (arXiv:cond-mat/9604124), which we take at the phonons' root mean square energy", "program": "dft", "known_error": "In our tests on 39 superconductors it gave 0.3 to 5.5 times the measured transition temperature, and typically 1.3 times, on 20 its λ was typically 1.5 times the value inferred from experiment, and a few metals that hardly superconduct, or don't, got transitions of up to 12 K."}, "notes": ["The mesh of phonons stands for a supercell 12 Å wide. The electrons' smearing of 0.4 eV, with which the phonons were calculated, can hide a weak charge-density wave. For the sums over the Fermi surface, the phonons and their coupling were interpolated onto a much denser mesh.", "Spin fluctuations are left out, and if they are strong here they would lower the transition, or remove it.", "Our own script gets the gap at 0 K, which is Δ and not 2Δ, from the isotropic transition by Mitrović's fit, the coherence length from that gap, and the penetration depth from λ and the plasma energy, as means over directions for a crystal without defects."], "caution": "Some of these results are doubtful; see the notes after them.", "structure": {"origin_choice": 2, "cell": {"a": 3.887, "c": 20.197}, "sites": [["Sc", "8e", 0, 0.25, 0.0685], ["Ge", "8e", 0, 0.25, 0.2053]], "relaxed_in": "r²SCAN", "starting_structure": "a calculated one from the Alexandria database"}, "values": {"electron_phonon_coupling_lambda": 0.42, "lambda_by_the_element_that_moves": {"Sc": 0.19, "Ge": 0.22}, "three_lowest_branches_share_of_lambda_percent": 21, "most_strongly_coupled_share_of_the_zone_that_gives_half_of_lambda_percent": 46, "superconducting_temperature_K": 0.5, "superconducting_temperature_at_other_mu_star_K": {"0.10": 1.1, "0.16": 0.18}, "superconducting_temperature_anisotropic_K": 0.77, "superconducting_temperature_by_mcmillans_formula_K": 0.58, "superconducting_temperature_by_allen_and_dynes_formula_K": 0.59, "superconducting_gap_meV": 0.076, "london_penetration_depth_nm": 80, "coherence_length_nm": 560, "sommerfeld_coefficient_with_phonon_enhancement_mJ_per_K2_per_mol_of_formula_units": 5.1, "states_of_both_spins_at_fermi_level_per_eV_per_atom": 0.76, "plasma_energy_eV": 3.0, "root_mean_square_fermi_speed_1e6_m_per_s": 0.29, "coupling_weighted_logarithmic_mean_phonon_energy_meV": 19, "coupling_weighted_root_mean_square_phonon_energy_meV": 22, "lambda_times_mean_square_phonon_energy_meV2": 200, "phonon_energy_below_which_half_of_lambda_lies_meV": 20, "highest_phonon_energy_meV": 33}, "ground_state": {"method": "r²SCAN", "program": "dft", "energy_above_hull_meV_per_atom": 24, "magnetic_order": "none"}, "notes_on_the_results": {"notes": ["The anisotropic transition temperature is from equations that let the gap vary over the Fermi surface, and follow the density of states away from the Fermi level. At a quarter of that temperature, the middle 90% of the states at the Fermi level have gaps of 0.060 to 0.142 meV, a spread of 79% of their mean. With a transition under 1 K, that spread is unsure, and isn't among the values.", "With an eighth of the points on the mesh for the Fermi surface, λ comes out within 1%, and the transition within 0.1 K. The full mesh's density of states is within 3% of the converged one. The phonons' own mesh wasn't refined. The phonons were calculated directly at none of the wavevectors that would double the primitive cell, so an instability there could be missed.", "The remaining notes are on the crystal's structure and ground state.", "The crystal lies 24 meV per atom above another structure of this formula, one from the Materials Project in space group Cmcm."]}, "run_times": {"this_property": ["r²SCAN single point, 2 runs (8 atoms): 7 s (72 k-points) and 20 s (675 k-points) on 4 vCPUs (Intel Xeon).", "r²SCAN relaxation (8 atoms, 256 k-points, 2 steps): 15 s on 4 vCPUs (Intel Xeon).", "r²SCAN DFPT electron–phonon coupling with its ground state, Boltzmann resistivity and Eliashberg equations (8 atoms, 243 k-points, 9-point q-mesh, 4,608-point fine k- and q-mesh): 14 min on 60 vCPUs (AMD EPYC).", "Together these used 14 vCPU-hours."]}}